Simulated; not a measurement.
{"formula": "Ni7PdSi8", "space_group": "P-1", "property": "surface energy and work function", "of": {"face": "(0 0 1)", "termination": "Ni3PdSi4, with Ni4Si4 at 1.68 Å beneath it as cut"}, "method": {"name": "r²SCAN on a slab", "program": "dft", "known_error": "In our r²SCAN tests, work functions were 0.2 eV too low on average and up to 0.7 (37 faces of 16 crystals), and five elements' mean surface energies within 21% of measurement; compounds' are untested."}, "notes": ["The slab has no spin, so any moment that Ni would take up at the face is left out.", "The surface stress is rough: in our test on one face of a metal, it went from 0.8 to 1.9 N/m with the mesh and the thickness.", "The slab is bare and stoichiometric. A learned potential (PET-OMat) chose its cut and starting positions, from which r²SCAN relaxed it. A reconstruction may have been missed, and no other thickness was tried."], "structure": {"cell": {"a": 7.653, "b": 7.67, "c": 8.481, "alpha": 114.39, "beta": 114.27, "gamma": 94.95}, "sites": [["Ni", "2i", 0.029, 0.3393, 0.3773], ["Ni", "2i", 0.1616, 0.9668, 0.6213], ["Ni", "2i", 0.2247, 0.9147, 0.1267], ["Ni", "2i", 0.2777, 0.5907, 0.8701], ["Ni", "2i", 0.3405, 0.5273, 0.3751], ["Ni", "2i", 0.4137, 0.2195, 0.1277], ["Ni", "2i", 0.4686, 0.1564, 0.6196], ["Pd", "2i", 0.0921, 0.2783, 0.8748], ["Si", "2i", 0.064, 0.6349, 0.382], ["Si", "2i", 0.1118, 0.1894, 0.1309], ["Si", "2i", 0.1414, 0.0673, 0.3821], ["Si", "2i", 0.2111, 0.622, 0.1345], ["Si", "2i", 0.3063, 0.8897, 0.8744], ["Si", "2i", 0.3629, 0.4448, 0.6257], ["Si", "2i", 0.4016, 0.3053, 0.8747], ["Si", "2i", 0.4418, 0.8598, 0.6236]], "relaxed_in": "r²SCAN", "starting_structure": "an ordered model of a disordered alloy, made by putting other elements into a structure from the Materials Project or the Crystallography Open Database and relaxing it with the learned potential PET-OMat", "slab": {"atoms": 64, "thickness_A": 13.4, "surface_cell": {"a": 7.65, "b": 7.67, "gamma": 94.9}}}, "values": {"surface_energy_J_per_m2": 1.82, "work_function_eV": 4.79, "tensile_surface_stress_averaged_over_directions_N_per_m": 0.1, "outer_atoms_move_out_from_slab_middle_A": {"Si": {"least": -0.16, "greatest": 0.0}, "Ni": -0.25, "Pd": 0.02}}, "ground_state": {"method": "r²SCAN", "program": "dft", "energy_above_hull_meV_per_atom": 21, "magnetic_order": "none"}, "notes_on_the_results": {"notes": ["The cut breaks 20.5 Ni–Si (2.28 to 2.46 Å), 6.8 Pd–Si (2.40 to 2.49 Å), 3.4 Ni–Ni (2.74 Å), 3.4 Ni–Pd (2.74 Å) and 3.4 Si–Si (2.64 to 2.66 Å) bonds per nm², for the two new faces together."]}, "run_times": {"this_property": ["The learned potential PET-OMat, first guess at the structure, which DFT may not use (32 atoms): 12 s on 4 vCPUs (AMD EPYC).", "The learned potential PET-OMat, screening and relaxations of candidate slabs, 3 runs (at most 112 atoms): from 50 s (1 face) to 3.7 min (14 faces) on 16 vCPUs, summing to 5.4 min.", "r²SCAN relaxation in a fixed cell, 6 runs (cell with vacuum): from 81 s (64 atoms, 25 k-points, 5 steps) to 3.2 min (64 atoms, 25 k-points, 7 steps) on 16 vCPUs (AMD EPYC), summing to 14 min.", "r²SCAN single point, 9 runs: from 1.7 min to 4.7 min (both of those: 64 atoms, 56 k-points, cell with vacuum) on 16 vCPUs (AMD EPYC), summing to 24 min.", "Together these used 11 vCPU-hours.", "These runs were for 6 cuts of its faces together."]}}